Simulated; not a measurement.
{"formula": "PbFeBr5", "space_group": "C2/c", "property": "magnetic ground state among collinear orders", "method": {"name": "r²SCAN+U+rVV10 (U = 2.5 eV on Fe)", "program": "dft", "known_error": "On oxides and halides with a U in our tests, it told rightly whether a magnet has a net moment or is an antiferromagnet in 158 of 184, missed measured ordered moments by 0.3 μB on average, and gave an order to 10 of 11 that really have none. Its competing phases and elements may have used any of our builds. Put on one zero, their energies agreed within 0.13 meV per atom in nine of ten, but about one magnetic run in fifty ended in another state."}, "notes": ["The moments are spins alone, and a site's is that within a sphere whose radius is about 0.4 of its atom's shortest bond.", "A label such as Br2 counts that element's sites, in the structure's order.", "The values with spin–orbit coupling rest on a further run, with no atom moved and the spins started along c. All the others leave it out.", "In our tests on five chlorides and bromides, the gap in r²SCAN with a U was up to 1.5 eV too narrow."], "caution": "Some of these results are doubtful; see the notes after them.", "structure": {"cell": {"a": 10.915, "b": 9.904, "c": 10.965, "beta": 119.25}, "sites": [["Pb", "4a", 0, 0, 0], ["Fe", "4e", 0, 0.4233, 0.25], ["Br", "4e", 0, 0.9048, 0.25], ["Br", "8f", 0.0348, 0.2995, 0.4483], ["Br", "8f", 0.1915, 0.4275, 0.8245]], "relaxed_in": "r²SCAN+U+rVV10 (U = 2.5 eV on Fe)", "starting_structure": "a calculated one from the Alexandria database"}, "values": {"magnetic_order": "antiferromagnetic", "kind_of_order_is_decided_in_this_method": true, "net_moment_μB_per_formula_unit": 0.0, "site_moments_μB": {"Fe": [3.88, -3.88], "Br2": [0.12, -0.12], "Br3": [0.13, -0.13]}, "with_spin_orbit": {"sizes_of_spin_moments_μB": {"Fe": 3.88}}, "without_it_on_the_same_k_points": {"sizes_of_spin_moments_μB": {"Fe": 3.88}}, "list_of_orders": [{"order": "spins opposed in all of the Fe–Fe pairs at 5.69 Å and none at 6.53 Å", "energy_meV_per_magnetic_atom": -10.1}, {"order": "the ground state's order (spins opposed in all of the Fe–Fe pairs at 5.69 Å and all at 6.53 Å)", "energy_meV_per_magnetic_atom": -9.9}, {"order": "spins opposed in none of the Fe–Fe pairs at 5.69 Å and half at 6.53 Å", "energy_meV_per_magnetic_atom": -9.5}, {"order": "spins opposed in half of the Fe–Fe pairs at 5.69 Å and half at 6.53 Å", "energy_meV_per_magnetic_atom": -6.9}, {"order": "parallel spins", "energy_meV_per_magnetic_atom": 0}]}, "ground_state": {"method": "r²SCAN+U+rVV10", "program": "dft", "energy_above_hull_meV_per_atom": 104}, "notes_on_the_results": {"notes": ["By their coarse meshes of k-points, the list's energies can be several meV off.", "Spins are opposed in all of the Fe–Fe pairs at 5.69 Å and in all at 6.51 Å. The spins form alternating (001) layers, 4.8 Å apart.", "This is the lowest state found from 11 collinear starts. The list's distances and energies, per Fe, are from rougher runs with fewer k-points, on the structure relaxed from parallel spins. With the two compared states relaxed and with the full k-points, this state lies 9.5 meV per Fe below parallel spins. The order that is lowest in the list has no final run to set against this one, so the pattern of the opposed spins is in doubt. The list leaves out further states, from −6.8 up."]}}